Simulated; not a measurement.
{"formula": "LaYW2C3", "space_group": "Cm", "property": "plasma frequency and Fermi velocity", "method": {"name": "r²SCAN", "program": "The DFT code and BoltzTraP2 26.3.1", "known_error": "In our tests on 28 metals, its plasma frequencies missed the measured ones by 13% in the median and were mostly too high, most of all in the magnets Fe and FeSn, at 1.7 and 2.6 times the measured."}, "notes": ["BoltzTraP2 interpolated the bands from 1352 irreducible k-points. The sums over the Fermi surface are at 300 K, without spin–orbit coupling. The plasma frequency is Drude's, unscreened. All electrons are taken to have one mean free path λ, which isn't calculated. Correlations that make electrons heavier are left out."], "values": {"plasma_frequency_eV": 2.89, "rms_fermi_velocity_1e5_m_per_s": 4.55, "resistivity_times_mean_free_path_1e-16_ohm_m2": 28.1, "lowest_plasma_frequency_eV": 2.22, "highest_plasma_frequency_eV": 3.29, "resistivity_times_mean_free_path_along_best_axis_1e-16_ohm_m2": 23.0, "resistivity_times_mean_free_path_along_worst_axis_1e-16_ohm_m2": 42.4}, "structure": {"cell": {"a": 12.2, "b": 3.381, "c": 5.889, "beta": 115.15}, "sites": [["La", "2a", 0, 0, 0], ["Y", "2a", 0.2146, 0, 0.6259], ["W", "2a", 0.4436, 0, 0.4787], ["W", "2a", 0.7605, 0, 0.1225], ["C", "2a", 0.3486, 0, 0.0762], ["C", "2a", 0.6057, 0, 0.7885], ["C", "2a", 0.8526, 0, 0.5283]], "relaxed_in": "r²SCAN", "starting_structure": "a calculated one from the Open Quantum Materials Database"}, "ground_state": {"method": "r²SCAN", "program": "dft", "energy_above_hull_meV_per_atom": 44, "magnetic_order": "none"}, "notes_on_the_results": {"notes": ["The plasma frequency is 3.29 eV at 20° from [101], 3.05 along b and 2.22 at 21° from [10−1], with a root mean square of 2.89. On their own k-mesh, these sums have 0.24 states per eV and atom at the Fermi level.", "The resistivity times λ is 23.0 × 10⁻¹⁶ Ω m² at 20° from [101], 25.2 along b and 42.4 at 22° from [10−1], with a harmonic mean of 28.1."]}, "run_times": {"this_property": ["r²SCAN single point with band energies, 5 runs (7 atoms, 432 k-points): from 13 s (bands at 320 k-points) to 15 s (bands at 1,352 k-points) on 16 vCPUs (AMD EPYC), summing to 69 s.", "BoltzTraP2, band interpolation and Boltzmann transport, 3 runs (7 atoms, 3 bands): from 3 s (176 irreducible k-points) to 8 s (1,352 irreducible k-points) on 4 vCPUs (Intel Xeon), summing to 15 s.", "Together these used 19 vCPU-minutes."]}}